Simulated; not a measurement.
{"formula": "Sc3Ru3SiSb2", "space_group": "P-62m", "property": "Mössbauer parameters", "of": {"nucleus": "99Ru"}, "method": {"name": "r²SCAN", "program": "dft", "known_error": "In our tests its isomer shifts missed 11 measured ones by 0.06 mm/s on average, of a range of 1.9."}, "notes": ["The parameters are for atoms at rest. Velocities are for the γ ray of 89.4 keV. The coupling is eQVzz, for the excited level's tabulated quadrupole moment Q of +231 mb (Stone, IAEA, INDC(NDS)-0833, 2021).", "The isomer shift is against Ru metal, from the density at the nucleus by a straight line that is fitted to the measured shifts of 11 sites. Four of those are complex ions, which we calculated in salts of our own choice. We haven't compared this nucleus's calculated couplings with measured ones.", "Spin–orbit coupling is left out, which can move the gradients at and beside Sb. In our tests it moved some heavy elements' by next to nothing, and Bi's in Bi₂Se₃ by over half."], "values": {"sites": {"Ru": {"isomer_shift_mm_per_s": -0.44, "quadrupole_coupling_mm_per_s": 0.18, "Vzz_1e21_V_per_m2": 2.38, "asymmetry": 0.47, "Vzz_axis": "along c"}}}, "structure": {"cell": {"a": 7.013, "c": 3.719}, "sites": [["Sc", "3f", 0.3844, 0, 0], ["Ru", "3g", 0.7679, 0, 0.5], ["Si", "1a", 0, 0, 0], ["Sb", "2d", "1/3", "2/3", 0.5]], "relaxed_in": "r²SCAN", "starting_structure": "a guess, made by putting other elements into another crystal's structure, and relaxing or resizing it with learned potentials"}, "ground_state": {"method": "r²SCAN", "program": "dft", "energy_above_hull_meV_per_atom": 0, "magnetic_order": "none"}, "notes_on_the_results": {"notes": ["By Löwdin's projections, Ru's d orbitals hold 7.54 electrons, and dxy + dx²−y² − (dxz + dyz)/2 − dz² is −0.16, with z along the axis of Vzz. These counts move charge from anions to cations, so they compare only between sites with like neighbours, and to about 0.03 electron. A positive imbalance makes Vzz more positive, but uneven p orbitals, which aren't counted, often outweigh it."]}, "run_times": {"this_property": ["r²SCAN single point with electric field gradients (9 atoms, 3,168 k-points): 19 s on 16 vCPUs (AMD EPYC).", "r²SCAN single point with electric field gradients (9 atoms, 1,377 k-points): 31 s on 4 vCPUs (AMD EPYC).", "r²SCAN single point (9 atoms, 637 k-points): 21 s on 4 vCPUs (Intel Xeon).", "Together these used 8.5 vCPU-minutes."]}}